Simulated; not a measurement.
{"formula": "WOF3", "space_group": "P2_12_12_1", "property": "piezoelectric response", "method": {"name": "r²SCAN+U (U = 3 eV on W), from the Berry phases and stresses of strained cells, the Born charges and the vibrations at Γ, at 0 K, with those charges from Berry phases, and with the electronic permittivity in HSE06, in its magnetic order", "program": "dft", "known_error": "In our tests of r²SCAN on three crystals like wurtzite, d₃₃ was 2 to 20% from the measured one, and a soft crystal's coefficients, or those whose electrons' and atoms' parts largely cancel, can be much further off; none of those tests was on a magnet."}, "notes": ["Perturbation theory here doesn't take r²SCAN with spin, so the electronic permittivity, on which k² and g rest in part, is HSE06's. In our tests HSE06's electronic permittivity was 5% below the measured one in MnO, and 7 to 25% below PBEsol+U's in four oxides.", "The coefficients are the independent ones of one domain, in Voigt's notation, with x along a and y in the plane of a and b. e is for a held strain, and d for a free crystal. Both change sign in the inverted crystal.", "The values leave out spin–orbit coupling.", "The remaining notes are on the crystal's structure and ground state.", "The gap in r²SCAN+U may be too narrow, but a U on Mo or W can also open a gap in a crystal that is really a metal.", "The magnetic orders were compared without spin–orbit coupling, which is strong on W, and can change which is lowest.", "r²SCAN+U can choose the wrong magnetic order, or give one to a crystal that really has none.", "A U can give moments to a compound with one d electron that really has none, as it does the metal SrVO₃, and VO₂, whose ions really pair."], "structure": {"cell": {"a": 5.103, "b": 5.556, "c": 9.226}, "sites": [["W", "4a", 0.1521, 0.1273, 0.1424], ["O", "4a", 0.0152, 0.3785, 0.2418], ["F", "4a", 0.0287, 0.898, 0.7407], ["F", "4a", 0.1714, 0.6447, 0.4978], ["F", "4a", 0.2606, 0.8948, 0.0098]], "relaxed_in": "r²SCAN+U (U = 3 eV on W)", "starting_structure": "a calculated one from the Alexandria database"}, "values": {"largest_longitudinal_e_C_per_m2": 0.06, "largest_longitudinal_d_pC_per_N": 0.7, "largest_shear_d_pC_per_N": 2.7, "size_of_hydrostatic_d_pC_per_N": 0.0, "largest_longitudinal_g_mV_m_per_N": 8.7, "largest_thickness_coupling_k2_percent": 0.1, "largest_shear_thickness_coupling_k2_percent": 0.3, "largest_clamped_film_e31f_C_per_m2": 0.11, "largest_harvesting_figure_GPa": 0.13, "e_C_per_m2": {"e14": -0.09, "e25": -0.11, "e36": 0.04}, "d_pC_per_N": {"d14": -2.4, "d25": -2.7, "d36": 1.6}, "elastic_constants_GPa": {"C11": 40.4, "C12": 27.2, "C13": 18.8, "C22": 92.4, "C23": 31.7, "C33": 75.1, "C44": 35.7, "C55": 40.4, "C66": 24.0}}, "ground_state": {"method": "r²SCAN+U", "program": "dft", "energy_above_hull_meV_per_atom": 0, "magnetic_order": "antiferromagnetic"}, "notes_on_the_results": {"notes": ["The longitudinal e is largest in size along (x, y, z) = (0.58, 0.58, 0.58), at −0.06 C/m². Of that, +0.05 comes from the electrons with the atoms held, and −0.11 from the atoms' shifts, which follow the vibration at 467 cm⁻¹ (94% F, by kinetic energy).", "A plate's most nearly longitudinal thickness vibration has a coupling k² of up to 0.1%, with the plate's normal along (x, y, z) = (0.75, 0.50, 0.43). Along it, the static permittivity with the cell held is 8.1, and the stiffness against stretching is 73 GPa. A shear thickness vibration's k² is up to 0.3%, with the normal along (x, y, z) = (0.74, 0.67, 0.00). Its motion is along (x, y, z) = (0.00, 0.00, 1.00), with an e of 0.10 C/m² in size and a stiffness at zero field of 38.3 GPa. The static permittivity along that normal is 8.6.", "In a film that its substrate holds in the plane, the transverse coefficient e₃₁,f, which is the charge on its faces for a stretch in the plane, is up to 0.11 C/m² in size, with the film's normal along b. With that normal, e₃₁,f is −0.11 C/m² for a stretch along (x, y, z) = (0.71, 0.00, 0.71), against +0.11 for one across that. Of the −0.11, +0.03 comes from the electrons with the atoms held, and −0.14 from the atoms' shifts, to which the vibration at 228 cm⁻¹ (61% F, 22% W and 17% O, by kinetic energy) gives −0.20. The harvesting figure e₃₁,f²/ε is up to 0.13 GPa, with the normal along a, where e₃₁,f is 0.09 C/m² in size and the film's relative permittivity is 6.5.", "In size, the largest longitudinal d is 0.7 pC/N, along (x, y, z) = (0.58, 0.58, 0.58). The largest voltage coefficient g of a plate with electrodes on its faces, which is d over the free crystal's permittivity, both along its normal, is 8.7 mV m/N, along (x, y, z) = (0.63, 0.53, 0.57). The largest shear coefficient of any cut is 2.7 pC/N in size, with the field along b, and the shear in the plane normal to the field. The crystal isn't polar, so an equal pressure on all sides gives no polarisation.", "For comparison, the crystal was relaxed again and calculated wholly in PBEsol, with a U of 6.2 eV on W. Its volume there is 7.3% larger. Its gap on the k-mesh is then 2.21 eV. That gives a largest longitudinal e of 0.15 C/m² and d of 2.4 pC/N. That relaxation, and any run in PBEsol with phonons or Berry phases, count in this record's times, but not in its values."]}, "run_times": {"this_property": ["r²SCAN+U finite-difference Γ-point phonons with their ground state (20 atoms, 90 k-points, spin-polarised): 8.6 min on 16 vCPUs (AMD EPYC).", "r²SCAN+U single point with Berry-phase polarisation, 38 runs (20 atoms, spin-polarised): from 21 s to 98 s (both of those: 224 k-points) on 16 vCPUs, summing to 30 min.", "HSE06 single point (20 atoms, 36 k-points, spin-polarised): 6.6 min on 16 vCPUs (Intel Xeon).", "HSE06 DFPT permittivity and Born charges with their ground state (20 atoms, 36 k-points, further k-points of its own for the field's response, spin-polarised): 38 min on 32 vCPUs (Intel Xeon).", "PBEsol+U single point, 4 runs (20 atoms, spin-polarised): from 11 s (18 k-points, light settings) to 20 s (36 k-points) on 4 vCPUs (AMD EPYC), summing to 61 s.", "PBEsol+U single point (20 atoms, 150 k-points, spin-polarised): 26 s on 16 vCPUs (AMD EPYC).", "PBEsol+U search for the lowest filling of the orbitals, 2 runs (20 atoms, spin-polarised, light settings): 9 s (8 k-points) and 63 s (12 k-points) on 4 vCPUs (AMD EPYC).", "PBEsol+U relaxation, 2 runs (20 atoms, 36 k-points, spin-polarised): 11 s (2 steps) and 41 s (15 steps) on 16 vCPUs (AMD EPYC).", "PBEsol+U single point with band energies, 2 runs (20 atoms, 150 k-points, spin-polarised): 25 s (bands at 34 k-points) and 41 s (bands at 92 k-points) on 16 vCPUs (AMD EPYC).", "PBEsol+U DFPT Γ-point phonons, permittivity and Born charges with their ground state (20 atoms, 75 k-points, further k-points of its own for the field's response, spin-polarised): 2.2 min on 16 vCPUs (AMD EPYC).", "PBEsol+U single point with Berry-phase polarisation, 3 runs (20 atoms, 75 k-points, spin-polarised): 18 to 23 s each on 4 vCPUs (AMD EPYC), summing to 63 s.", "PBEsol+U single point with Berry-phase polarisation, 4 runs (20 atoms, 75 k-points, spin-polarised): 11 to 20 s each on 16 vCPUs (AMD EPYC), summing to 61 s.", "Together these used 34 vCPU-hours."]}}